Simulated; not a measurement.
{"formula": "DyCu4Au", "space_group": "F-43m", "property": "plasma frequency and Fermi velocity", "method": {"name": "r²SCAN", "program": "Our DFT code and BoltzTraP2 26.3.1", "known_error": "In our tests on 28 metals, its plasma frequencies missed the measured ones by 13% in the median and were mostly too high, most of all in the magnets Fe and FeSn, at 1.7 and 2.6 times the measured."}, "notes": ["BoltzTraP2 interpolated the bands from 1330 irreducible k-points. The sums over the Fermi surface are at 300 K, without spin–orbit coupling. The plasma frequency is Drude's, unscreened. All electrons are taken to have one mean free path λ, which isn't calculated. Correlations that make electrons heavier are left out.", "The remaining notes are on the crystal's structure and ground state.", "Dy is calculated as trivalent, with its 4f electrons held in the core, so their moment and levels are left out. Its PAW file is pslibrary's, regenerated with an added f projector that was set by agreement with VASP.", "The ground state's values with spin–orbit coupling are our DFT code's without it, plus the changes that VASP finds in r²SCAN, since our DFT code can't add it with our PAW files that hold 4f electrons in the core."], "structure": {"cell": {"a": 7.049}, "sites": [["Dy", "4a", 0, 0, 0], ["Cu", "16e", 0.6241, 0.6241, 0.6241], ["Au", "4c", 0.25, 0.25, 0.25]], "relaxed_in": "r²SCAN", "starting_structure": "a calculated one from the Open Quantum Materials Database"}, "values": {"plasma_frequency_eV": 3.43, "rms_fermi_velocity_1e5_m_per_s": 3.56, "resistivity_times_mean_free_path_1e-16_ohm_m2": 18.0}, "ground_state": {"method": "r²SCAN", "program": "our DFT code", "energy_above_hull_meV_per_atom": 0, "magnetic_order_without_4f_moments": "none"}, "notes_on_the_results": {"notes": ["On their own k-mesh, these sums have 0.52 states per eV and atom at the Fermi level."]}, "run_times": {"this_property": ["Our DFT code, r²SCAN single point with band energies, 7 runs (6 atoms, 8×8×8 k-mesh): from 10 s (bands at 45 k-points) to 29 s (bands at 320 k-points) on 4 vCPUs (AMD EPYC), summing to 2.5 min.", "Our DFT code, r²SCAN single point with band energies, 2 runs (6 atoms, 8×8×8 k-mesh): 11 s (bands at 511 k-points) and 19 s (bands at 1,330 k-points) on 16 vCPUs (AMD EPYC).", "BoltzTraP2, band interpolation and Boltzmann transport, 5 runs (6 atoms, 3 bands): from 9 s (220 irreducible k-points) to 35 s (1,330 irreducible k-points) on 4 vCPUs (AMD EPYC), summing to 80 s.", "Together these used 23 vCPU-minutes."]}}